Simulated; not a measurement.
{"formula": "EuLuCuS3", "space_group": "Cmcm", "property": "Mössbauer parameters", "of": {"nucleus": "151Eu"}, "method": {"name": "r²SCAN", "program": "dft", "known_error": "In our tests its isomer shifts missed 26 measured ones by 1.3 mm/s on average, of a range of 14."}, "notes": ["The parameters are for atoms at rest. Velocities are for the γ ray of 21.54 keV. The coupling is eQVzz, for the ground level's tabulated quadrupole moment Q of +903 mb (Stone, IAEA, INDC(NDS)-0833, 2021).", "The isomer shift is against EuF₃, from the density at the nucleus by a straight line that is fitted to the measured shifts of 26 sites. It spreads the shifts of Eu(II) about half as widely again as they are measured. For Eu(III) it has held only in oxides and a fluoride. Beside Cl and Br, r²SCAN left that ion partly divalent, and its shift 4 mm/s too low. We haven't compared this nucleus's calculated couplings with measured ones.", "Spin–orbit coupling is left out, which can move the gradients at and beside Eu and Lu. In our tests it moved some heavy elements' by next to nothing, and Bi's in Bi₂Se₃ by over half.", "The gradients are those of the magnetic state, whose order, uneven filling of the orbitals or slight distortion can give a site a gradient or an asymmetry that the structure's symmetry forbids.", "Where the asymmetry is near 1, the signs and Vzz's axis say little.", "The remaining notes are on the crystal's structure and ground state.", "r²SCAN can make the volume of a compound of divalent Eu 5% too small.", "r²SCAN puts europium's filled 4f states too high, so the real gap may be much wider than r²SCAN's.", "r²SCAN can choose the wrong magnetic order, or give one to a crystal that really has none."], "caution": "The crystal's structure or ground state is in some doubt; see the notes after the results.", "values": {"sites": {"Eu": {"isomer_shift_mm_per_s": -12.9, "quadrupole_coupling_mm_per_s": 6.23, "Vzz_1e21_V_per_m2": 4.96, "asymmetry": 0.97}}}, "structure": {"cell": {"a": 3.863, "b": 12.779, "c": 9.981}, "sites": [["Eu", "4c", 0, 0.2504, 0.25], ["Lu", "4a", 0, 0, 0], ["Cu", "4c", 0, 0.5269, 0.25], ["S", "4c", 0, 0.9225, 0.25], ["S", "8f", 0, 0.3631, 0.5664]], "relaxed_in": "r²SCAN", "starting_structure": "a calculated one from the Materials Project"}, "ground_state": {"method": "r²SCAN", "program": "dft", "energy_above_hull_meV_per_atom": 0, "magnetic_order": "ferromagnetic", "kind_of_order_is_decided_in_this_method": false}, "notes_on_the_results": {"notes": ["At Eu the asymmetry is so near 1 that the quadrupole coupling and Vzz have no sign.", "No hyperfine field is given, since in our tests at Eu and Gd its contact part was 3 to 8 times the whole measured field.", "The remaining notes are on the crystal's structure and ground state.", "The magnetic order is undecided, since the lowest states are too close to rank with confidence."]}, "run_times": {"this_property": ["r²SCAN single point with electric field gradients (12 atoms, 160 k-points, spin-polarised): 51 s on 4 vCPUs (AMD EPYC)."]}}